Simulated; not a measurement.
{"formula": "Li4SnSb2", "space_group": "R-3m", "property": "electric field gradients and quadrupole couplings", "method": {"name": "r²SCAN", "program": "dft", "known_error": "In our tests on 74 crystals, 83 quadrupole couplings of various elements lay typically 10% from the measured ones, and within 25% four times in five, though small ones can be far off."}, "notes": ["The gradients are for atoms at rest. Vzz is the tensor's principal value of largest size. A coupling is the size of eQVzz/h, for the isotope's tabulated quadrupole moment Q (Stone, IAEA, INDC(NDS)-0833, 2021). A site's number counts its element's sites in the structure's order.", "Spin–orbit coupling is left out, which can move the gradients at and beside Sn and Sb. In our tests it moved some heavy elements' by next to nothing, and Bi's in Bi₂Se₃ by over half.", "The remaining notes are on the crystal's structure and ground state.", "With spin–orbit coupling a gap in r²SCAN is usually too narrow, so it needn't be nearer the real one than the gap without."], "caution": "The crystal's structure or ground state is in some doubt; see the notes after the results.", "values": {"sites": {"Li1": {"Vzz_1e21_V_per_m2": -0.021, "asymmetry": 0.0, "isotope": "7Li", "quadrupole_coupling_size_MHz": 0.02, "highest_NQR_line_MHz": 0.01}, "Li2": {"Vzz_1e21_V_per_m2": 0.063, "asymmetry": 0.0, "isotope": "7Li", "quadrupole_coupling_size_MHz": 0.061, "highest_NQR_line_MHz": 0.03}, "Sn": {"Vzz_1e21_V_per_m2": -0.47, "asymmetry": 0.0}, "Sb": {"Vzz_1e21_V_per_m2": 1.34, "asymmetry": 0.0, "Vzz_axis": "along c (towards a neighbouring Li)", "isotope": "121Sb", "quadrupole_coupling_size_MHz": 17.5, "highest_NQR_line_MHz": 5.26}}}, "structure": {"cell": {"a": 4.776, "c": 23.496}, "sites": [["Li", "6c", 0, 0, 0.1305], ["Li", "6c", 0, 0, 0.3867], ["Sn", "3a", 0, 0, 0], ["Sb", "6c", 0, 0, 0.2513]], "relaxed_in": "r²SCAN", "starting_structure": "a calculated one from the Alexandria database"}, "ground_state": {"method": "r²SCAN", "program": "dft", "energy_above_hull_meV_per_atom": 63, "magnetic_order": "none"}, "notes_on_the_results": {"notes": ["By Löwdin's projections, Sb's p orbital along the axis of Vzz holds 1.43 electrons, and the two across it 1.44 each on average. These counts move charge from anions to cations, so they compare only between sites with like neighbours, and to about 0.03 electron. In our tests an imbalance of under 0.2 electron followed the gradient poorly.", "The remaining notes are on the crystal's structure and ground state.", "Without spin–orbit coupling, a narrow gap in r²SCAN of a compound of Sb, Te, Hg or Tl can be too wide as well as too narrow."]}, "run_times": {"this_property": ["r²SCAN single point with electric field gradients (7 atoms, 256 k-points): 8 s on 4 vCPUs (Intel Xeon).", "r²SCAN single point (7 atoms, 256 k-points): 9 s on 4 vCPUs (Intel Xeon).", "Together these used 68 vCPU-seconds."]}}